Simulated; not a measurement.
{"formula": "C14H15BrO", "space_group": "P2_1", "property": "Bader charges", "method": {"name": "r²SCAN+rVV10, with Bader's analysis of the density", "program": "our DFT code", "known_error": "In our tests on over 100 crystals, our DFT code's and VASP's mean charges of an element differed by 0.01 e in the median, and by about 0.3 e at most, in perchlorates, where our DFT code's match a calculation with all the electrons."}, "notes": ["Sites are numbered by element in the order of the structure's list, and are given only where an element's atoms differ by 0.05 e or more.", "A Bader charge is not an oxidation state: in a salt it's usually smaller, and in an alloy it also counts how the atoms share the space.", "Our own script averages the atoms' charges, and gives any maximum of the density on a bond between two like atoms of a non-metal or metalloid to those atoms.", "The remaining notes are on the crystal's structure and ground state.", "In a crystal of molecules, the gap in r²SCAN+rVV10 was typically 35 to 45% narrower than by G₀W₀ in our tests."], "structure": {"cell": {"a": 6.111, "b": 7.554, "c": 12.719, "beta": 98.12}, "sites": [["C", "2a", 0.0012, 0, 0.3976], ["C", "2a", 0.0534, 0.0098, 0.5076], ["C", "2a", 0.1006, 0.918, 0.2143], ["C", "2a", 0.1404, 0.254, 0.1865], ["C", "2a", 0.1494, 0.423, 0.8255], ["C", "2a", 0.1491, 0.9282, 0.335], ["C", "2a", 0.1862, 0.7434, 0.1796], ["C", "2a", 0.2255, 0.0704, 0.1658], ["C", "2a", 0.2252, 0.0413, 0.0471], ["C", "2a", 0.2556, 0.945, 0.5556], ["C", "2a", 0.2918, 0.7207, 0.0949], ["C", "2a", 0.3193, 0.866, 0.0221], ["C", "2a", 0.3531, 0.8672, 0.3861], ["C", "2a", 0.4074, 0.8736, 0.4958], ["H", "2a", 0.063, 0.5671, 0.4452], ["H", "2a", 0.0297, 0.7727, 0.8512], ["H", "2a", 0.0561, 0.0471, 0.0046], ["H", "2a", 0.1579, 0.5503, 0.6385], ["H", "2a", 0.1462, 0.2801, 0.2713], ["H", "2a", 0.1555, 0.6289, 0.2274], ["H", "2a", 0.1806, 0.4065, 0.9115], ["H", "2a", 0.2225, 0.5487, 0.8066], ["H", "2a", 0.2338, 0.3155, 0.7901], ["H", "2a", 0.2444, 0.3516, 0.1543], ["H", "2a", 0.3188, 0.1456, 0.0143], ["H", "2a", 0.3539, 0.5917, 0.0753], ["H", "2a", 0.3979, 0.062, 0.2039], ["H", "2a", 0.4719, 0.8109, 0.3395], ["H", "2a", 0.4354, 0.3225, 0.4661], ["O", "2a", 0.4073, 0.8431, 0.9419], ["Br", "2a", 0.3245, 0.9482, 0.706]], "relaxed_in": "r²SCAN+rVV10", "starting_structure": "a measured one from the Crystallography Open Database"}, "values": {"mean_charges_e": {"C": 0.04, "H": 0.04, "O": -1.21, "Br": -0.07}, "charges_of_unlike_sites_e": {"C1": -0.04, "C2": 0.0, "C3": 0.08, "C4": -0.03, "C5": -0.04, "C6": -0.02, "C7": -0.08, "C8": 0.06, "C9": -0.04, "C10": -0.13, "C11": -0.06, "C12": 0.98, "C13": -0.05, "C14": 0.0, "H1": 0.07, "H2": 0.02, "H3": 0.04, "H4": 0.06, "H5": 0.0, "H6": 0.07, "H7": 0.02, "H8": 0.03, "H9": 0.02, "H10": 0.02, "H11": 0.08, "H12": 0.09, "H13": 0.0, "H14": 0.06, "H15": 0.07}, "mean_basin_volumes_Å3": {"C": 9.9, "H": 6.6, "O": 17.0, "Br": 35.2}}, "ground_state": {"method": "r²SCAN+rVV10", "program": "our DFT code", "energy_above_hull_meV_per_atom": 161, "magnetic_order": "none"}, "notes_on_the_results": {"notes": ["The remaining notes are on the crystal's structure and ground state.", "Its volume ends 5% smaller than in the measured structure from which it began. The calculation leaves out thermal and zero-point expansion."]}, "run_times": {"this_property": ["Our DFT code, r²SCAN+rVV10 single point with Bader charges (62 atoms, 72 k-points): 25 s on 16 vCPUs (AMD EPYC)."]}}